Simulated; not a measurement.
{"material": "amorphous SiO₂/largely crystalline HfO₂ with an oxide layer of 50% In and 50% Li", "family": "dipole layers between amorphous silica and largely crystalline hafnia", "design": {"dopant": "Li", "codopant": "In", "share": 50}, "added_cations_1e14_per_cm2": {"In": 3.63, "Li": 3.63}, "method": "Learned potentials made this structure. NEP89 quenched the two films, and PET-MAD relaxed them, and then, with every mass set to 25 u, melted the middle of the stack at 5000 K, held it at 3200 K for 4.5 ps, cooled it to 1400 K in 9 ps and then to 100 K, and relaxed it. r²SCAN at 500 eV (PAW, Γ point, dipole correction) then relaxed it for up to 12 steps, towards 0.12 eV/Å. Atoms tagged 0 stayed where the potentials put them, and those tagged 2 moved as one body. The undoped stacks' and crystalline oxides' values were calculated beforehand in the DFT code, with the same PAW files. A threshold shift is the vacuum step of a blank, which is the same stack with a layer of HfO₂, less this stack's.", "check_against_measurements": "This method missed its check: for six elements, differences between mean shifts were 0.32 V off, where 0.25 was allowed and predicting no change gives 0.44. That supports a large change's direction, and not its size. The other quantities are unchecked. No measured shift was compared for In. No measured shift was compared for Li.", "limits": "There is no silicon channel, gate metal or fixed charge, and the layer was put at the interface by hand. The potentials have no explicit long-range electrostatics. PET-MAD's energies favour large dipoles more than r²SCAN's do, so it probably exaggerates differences between layers. The slab's free faces can set its gap. The melt's height is fixed by an assumed volume for each oxide, which the added thickness mostly repeats.", "note": "This is one small glass. Its step scatters from glass to glass by 0.6 to 1.2 V, depending on the layer, so only the mean of many is a prediction. A state's shares are as the DFT code divides it among the atoms, and another division would give other shares.", "zero_of_the_shifts": "The blank only adds HfO₂ to HfO₂, which should shift nothing, yet its vacuum step lies 0.26 ± 0.05 V from that of the stack with no layer, for an unknown cause. So the zero of these shifts is unsure by about that much, and those from the blank were mostly more negative than the measured ones.", "threshold_shift_of_all_cells_V": {"mean": -0.662, "standard_error": 0.074, "cells": 127, "mean_from_the_stack_with_no_layer": -0.394}, "r2SCAN": {"vacuum_step_hafnia_less_silica_eV": -0.935, "slab_gap_eV": 2.975, "highest_filled_state_shares": {"O": 0.94, "Si": 0.04, "Hf": 0.0, "Li": 0.02, "In": 0.0}, "lowest_empty_state_shares": {"O": 0.58, "Si": 0.09, "Hf": 0.04, "Li": 0.02, "In": 0.28}, "threshold_shift_V": -0.565, "largest_force_left_eV_per_angstrom": 0.113, "dopants": {"In": {"effective_coordination_number": 4.37, "oxygen_bond_angstrom": 2.102, "share_of_its_oxygens_on_Si": 0.71, "share_of_its_oxygens_on_Hf": 0.36}, "Li": {"effective_coordination_number": 3.51, "oxygen_bond_angstrom": 1.996, "share_of_its_oxygens_on_Si": 0.67, "share_of_its_oxygens_on_Hf": 0.4}}, "Si_O_Si_bridges": 41, "oxygens_on_one_Si": 14, "O_O_bonds": 0}, "structure_from_the_learned_potentials": {"cell_angstrom": [10.5, 10.5, 28.0], "elements": "O Si O O O O Si O O O Si O O O Si O O Si O Si O Si O O O Si O Si Si O Si Si O O O O Si O O O O O Si O O O O O Si Si Si Si O O O O O O O O Si O O Si Si Si O O Si O Si O O Hf O Hf Hf Hf Hf O Hf O Hf Hf O O Hf O Hf O Hf O Hf O O Hf O O O Hf O Hf O O O O O O O O O O Hf O O O O O O O O O O O Hf Hf Hf O Hf O O Hf O O O O Hf O Hf O Hf O O O O Li O In O O O In O In O Li Li O Li In", "tags": "0101000010011010010001010111010000100011110111101101010110111110100100111122112212211212121122221111122122211221212221111222122111121211122221211111111111111111", "positions_angstrom": [[2.121, 7.28, 5.102], [6.569, 9.092, 9.752], [10.264, 1.556, 7.837], [3.858, 3.097, 15.044], [2.691, 8.242, 7.592], [8.355, 8.876, 6.657], [4.831, 10.38, 5.986], [0.05, 10.174, 5.876], [8.264, 1.521, 10.909], [6.27, 8.581, 8.224], [0.687, 0.964, 6.613], [3.59, 9.638, 11.521], [1.368, 3.614, 9.763], [10.127, 7.461, 5.473], [3.815, 8.597, 12.775], [0.096, 8.623, 7.889], [5.405, 4.219, 6.252], [6.458, 5.191, 9.64], [1.073, 3.748, 7.442], [0.381, 2.865, 8.596], [3.674, 9.359, 5.407], [9.305, 5.318, 12.198], [3.021, 3.514, 5.579], [8.513, 4.105, 11.488], [0.8, 4.905, 5.118], [4.71, 4.282, 14.4], [6.58, 6.182, 13.71], [3.08, 1.713, 15.13], [0.868, 6.426, 5.686], [6.836, 3.542, 9.624], [1.425, 3.586, 5.867], [3.498, 0.993, 8.208], [4.831, 1.484, 5.512], [4.603, 10.494, 7.578], [5.74, 10.463, 10.03], [6.742, 6.724, 6.495], [9.913, 8.779, 6.427], [4.023, 2.496, 7.81], [3.474, 1.11, 9.841], [0.378, 5.225, 11.66], [2.521, 8.828, 13.728], [9.408, 9.799, 17.323], [6.857, 8.356, 6.739], [5.544, 5.309, 11.016], [3.814, 7.114, 12.164], [9.455, 3.281, 9.245], [7.752, 9.907, 12.694], [1.055, 6.288, 7.304], [4.155, 5.611, 11.749], [7.368, 4.882, 14.301], [1.317, 7.613, 8.194], [8.634, 10.488, 11.392], [0.813, 2.128, 5.464], [5.033, 1.188, 12.282], [2.126, 0.716, 7.356], [2.082, 1.469, 13.922], [2.981, 5.121, 10.705], [6.137, 9.443, 5.743], [7.739, 6.069, 9.468], [1.227, 6.749, 9.644], [4.514, 0.379, 11.002], [8.905, 6.868, 11.965], [6.218, 3.721, 14.009], [5.452, 5.758, 6.865], [8.242, 3.054, 10.3], [3.242, 7.932, 6.074], [4.287, 6.706, 6.258], [6.094, 8.002, 10.798], [4.372, 2.923, 6.267], [5.309, 5.519, 8.472], [1.387, 5.228, 10.399], [7.432, 4.796, 15.902], [4.148, 1.993, 18.864], [8.112, 6.18, 17.116], [2.554, 3.408, 20.877], [4.304, 4.822, 21.363], [4.138, 5.896, 17.441], [9.499, 3.206, 18.67], [4.304, 10.069, 21.376], [6.058, 5.934, 21.082], [6.082, 8.3, 18.785], [9.553, 3.404, 20.881], [0.804, 4.819, 21.363], [2.564, 8.477, 18.791], [4.631, 5.468, 15.52], [2.554, 0.682, 21.08], [9.602, 8.443, 18.822], [4.303, 8.695, 22.848], [0.671, 0.518, 17.361], [7.8, 3.446, 22.835], [4.365, 0.478, 17.498], [2.393, 1.739, 16.668], [9.555, 2.153, 22.465], [2.553, 8.656, 20.893], [4.3, 3.45, 22.834], [0.805, 10.068, 21.376], [7.924, 7.305, 18.892], [6.037, 1.838, 17.258], [2.544, 9.809, 17.248], [0.86, 5.87, 17.756], [10.2, 10.359, 11.792], [7.806, 4.82, 21.366], [0.804, 6.254, 22.894], [7.766, 9.81, 19.246], [4.304, 1.011, 22.893], [6.051, 3.41, 20.879], [6.052, 8.657, 20.893], [4.282, 0.581, 15.344], [6.022, 6.762, 17.347], [0.805, 1.01, 22.894], [0.807, 3.448, 22.833], [7.869, 7.582, 15.601], [2.554, 7.401, 22.472], [2.462, 4.578, 17.325], [7.81, 6.254, 22.896], [9.554, 0.677, 21.085], [6.056, 0.682, 21.082], [0.878, 7.279, 19.21], [0.817, 4.51, 19.302], [7.532, 0.295, 15.392], [0.769, 9.862, 19.138], [9.555, 5.932, 21.078], [9.552, 8.653, 20.891], [4.304, 6.255, 22.892], [6.114, 3.136, 18.82], [7.803, 10.067, 21.378], [6.054, 2.158, 22.463], [7.663, 4.513, 18.994], [2.507, 3.149, 18.724], [7.814, 2.003, 19.079], [5.98, 9.711, 17.35], [2.555, 2.158, 22.462], [4.227, 7.307, 18.988], [2.553, 5.934, 21.078], [9.717, 4.715, 17.338], [4.258, 9.812, 19.246], [7.704, 0.611, 17.536], [7.804, 1.008, 22.898], [9.556, 7.4, 22.472], [0.804, 8.695, 22.848], [6.056, 7.403, 22.474], [9.47, 1.772, 17.169], [7.799, 8.694, 22.849], [2.477, 7.128, 17.1], [8.175, 9.47, 10.12], [5.973, 7.08, 15.284], [0.855, 2.017, 18.776], [6.0, 0.321, 13.958], [0.365, 9.965, 15.23], [8.923, 4.902, 13.749], [5.253, 8.817, 13.561], [7.076, 7.77, 12.547], [9.939, 7.223, 17.151], [8.939, 9.232, 15.272], [3.949, 4.692, 13.041], [3.412, 3.409, 9.728], [2.175, 8.681, 15.635], [4.489, 4.55, 19.01], [8.851, 7.311, 10.09], [1.093, 10.316, 13.289]]}, "structure_after_r2SCAN": {"cell_angstrom": [10.5, 10.5, 28.0], "elements": "O Si O O O O Si O O O Si O O O Si O O Si O Si O Si O O O Si O Si Si O Si Si O O O O Si O O O O O Si O O O O O Si Si Si Si O O O O O O O O Si O O Si Si Si O O Si O Si O O Hf O Hf Hf Hf Hf O Hf O Hf Hf O O Hf O Hf O Hf O Hf O O Hf O O O Hf O Hf O O O O O O O O O O Hf O O O O O O O O O O O Hf Hf Hf O Hf O O Hf O O O O Hf O Hf O Hf O O O O Li O In O O O In O In O Li Li O Li In", "tags": "0101000010011010010001010111010000100011110111101101010110111110100100111122112212211212121122221111122122211221212221111222122111121211122221211111111111111111", "positions_angstrom": [[2.121, 7.28, 5.102], [6.62, 9.15, 9.725], [10.264, 1.556, 7.837], [3.716, 3.425, 14.925], [2.691, 8.242, 7.592], [8.355, 8.876, 6.657], [4.831, 10.38, 5.986], [0.05, 10.174, 5.876], [8.281, 1.57, 10.803], [6.27, 8.581, 8.224], [0.687, 0.964, 6.613], [3.655, 9.698, 11.381], [1.367, 3.617, 9.768], [10.127, 7.461, 5.473], [3.806, 8.708, 12.674], [0.096, 8.623, 7.889], [5.405, 4.219, 6.252], [6.5, 5.239, 9.591], [1.073, 3.748, 7.442], [0.381, 2.865, 8.596], [3.674, 9.359, 5.407], [9.327, 5.338, 12.163], [3.021, 3.514, 5.579], [8.547, 4.119, 11.452], [0.8, 4.905, 5.118], [4.633, 4.504, 14.199], [6.47, 6.196, 13.451], [2.862, 2.098, 14.747], [0.868, 6.426, 5.686], [6.846, 3.592, 9.589], [1.425, 3.586, 5.867], [3.498, 0.993, 8.208], [4.831, 1.484, 5.512], [4.603, 10.494, 7.578], [5.789, 10.539, 9.938], [6.742, 6.724, 6.495], [9.913, 8.779, 6.427], [4.023, 2.496, 7.81], [3.447, 1.152, 9.814], [0.42, 5.211, 11.669], [2.464, 9.03, 13.53], [9.199, 10.277, 16.855], [6.857, 8.356, 6.739], [5.583, 5.431, 10.933], [3.803, 7.206, 12.104], [9.453, 3.351, 9.176], [8.078, 9.955, 12.589], [1.055, 6.288, 7.304], [4.168, 5.736, 11.59], [7.251, 4.969, 14.169], [1.317, 7.613, 8.194], [8.776, 10.555, 11.192], [0.813, 2.128, 5.464], [5.015, 1.353, 12.11], [2.126, 0.716, 7.356], [2.055, 1.867, 13.401], [3.007, 5.25, 10.524], [6.137, 9.443, 5.743], [7.778, 6.101, 9.364], [1.158, 6.776, 9.642], [4.55, 0.453, 10.883], [8.972, 6.88, 11.872], [6.113, 3.793, 13.94], [5.452, 5.758, 6.865], [8.256, 3.105, 10.239], [3.242, 7.932, 6.074], [4.287, 6.706, 6.258], [6.221, 8.144, 10.878], [4.372, 2.923, 6.267], [5.309, 5.519, 8.472], [1.386, 5.246, 10.372], [7.2, 5.082, 15.781], [3.909, 2.509, 18.425], [7.932, 6.716, 16.635], [2.358, 3.918, 20.446], [4.108, 5.332, 20.932], [3.95, 6.392, 17.024], [9.313, 3.724, 18.253], [4.108, 10.58, 20.946], [5.862, 6.444, 20.652], [5.894, 8.8, 18.351], [9.357, 3.915, 20.45], [0.608, 5.33, 20.932], [2.375, 8.961, 18.384], [4.495, 5.804, 15.172], [2.358, 1.192, 20.65], [9.419, 8.956, 18.383], [4.107, 9.206, 22.418], [0.46, 1.016, 16.937], [7.604, 3.957, 22.405], [4.188, 0.96, 17.143], [2.022, 2.181, 16.17], [9.359, 2.664, 22.034], [2.357, 9.166, 20.462], [4.104, 3.96, 22.403], [0.609, 10.578, 20.946], [7.741, 7.803, 18.394], [5.846, 2.307, 16.882], [2.363, 10.312, 16.9], [0.665, 6.38, 17.314], [10.381, 10.505, 11.385], [7.61, 5.33, 20.936], [0.608, 6.764, 22.463], [7.587, 10.306, 18.819], [4.109, 1.521, 22.462], [5.855, 3.92, 20.448], [5.856, 9.168, 20.462], [4.003, 0.914, 15.024], [5.842, 7.319, 16.836], [0.609, 1.52, 22.464], [0.611, 3.959, 22.403], [7.799, 7.983, 14.89], [2.358, 7.911, 22.042], [2.267, 5.087, 16.916], [7.614, 6.764, 22.466], [9.358, 1.187, 20.655], [5.86, 1.193, 20.652], [0.677, 7.777, 18.771], [0.615, 5.034, 18.871], [7.402, 0.774, 15.03], [0.55, 10.36, 18.72], [9.359, 6.442, 20.648], [9.356, 9.164, 20.461], [4.108, 6.765, 22.462], [5.96, 3.683, 18.385], [7.607, 10.578, 20.948], [5.858, 2.668, 22.033], [7.496, 5.039, 18.66], [2.286, 3.665, 18.323], [7.63, 2.528, 18.667], [5.799, 10.202, 16.923], [2.359, 2.669, 22.032], [4.06, 7.804, 18.557], [2.357, 6.444, 20.647], [9.515, 5.249, 16.93], [4.097, 10.297, 18.841], [7.533, 1.118, 17.138], [7.608, 1.519, 22.468], [9.36, 7.91, 22.042], [0.608, 9.206, 22.418], [5.86, 7.913, 22.043], [9.274, 2.281, 16.763], [7.604, 9.204, 22.419], [2.302, 7.633, 16.683], [8.233, 9.549, 9.968], [5.711, 7.414, 14.825], [0.651, 2.533, 18.367], [5.769, 0.588, 13.853], [0.298, 10.435, 14.854], [8.84, 4.974, 13.709], [5.196, 8.99, 13.518], [7.263, 7.876, 12.617], [9.755, 7.75, 16.682], [8.837, 9.766, 14.746], [3.901, 4.725, 12.793], [3.436, 3.49, 9.648], [1.997, 9.11, 15.362], [4.311, 5.069, 18.581], [8.897, 7.322, 10.013], [1.179, 10.595, 12.95]]}, "run_times": ["melt and quench of 2 cells with the learned potential PET-MAD, 64 runs (160 atoms): 4,083 to 8,524 s each on 4 vCPUs (AMD EPYC).", "r²SCAN relaxation, 127 runs (160 atoms): 105 to 904 s each on 16 vCPUs (AMD EPYC, Intel Xeon).", "HSE06 single point, 4 runs (160 atoms): 442 to 1,433 s each on 16 vCPUs (AMD EPYC, Intel Xeon)."]}